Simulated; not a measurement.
{"formula": "PbCuP2O7", "space_group": "P2_1/c", "property": "orbital make-up of the electronic states", "method": {"name": "r²SCAN+U (U = 3 eV on Cu), with Löwdin's projections of the states", "program": "our DFT code", "known_error": "In our tests on eleven compounds of Cr to Ni, VASP's U, which acts on other orbitals than our DFT code's, gave the d states 1 to 9 points more of the valence edge, in one made the lowest empty state another band's, and moved the d states' centre up by up to 0.4 eV and the anion's p down by up to 0.6 in the five where those were compared, while another choice of orbitals often changes a share by 10 to 60% of itself."}, "notes": ["Our DFT code projects the states on free atoms' orbitals, made orthogonal by Löwdin's method, and our own script averages over energy, so counts and shares are approximate.", "A shell's centre is the mean energy of the middle 80% of its filled states, over all its element's atoms, and its marks are the means around their 10% and 90% points. Its count includes its share of the bonds, so a formally empty shell has one too.", "What a shell has below the lowest energy that is counted, as in the 2s bands of N, O and F, is left out, so its count can be short.", "Energies are from the valence-band top, and states are counted down to −12 eV, or −17 for Pb 6s. A shell may have gaps between its marks, so its centre is a mean and needn't be a level. Weight in a distant band can pull a mark far out, and the centre too.", "The U lowers the filled states of the shell that it acts on and raises the empty ones, so these figures depend on its size.", "The shares of the highest filled and the lowest empty state are means over any states that are degenerate with them. Those within 0.3 eV can differ, since a flatter band nearby can outweigh that state.", "The rest of the states lies in shells that aren't named, such as most elements' outer s, or in no orbital, as between the atoms. Most metals' empty p shells aren't projected on, so their neighbours' counts and shares take in part of that weight.", "These states are calculated without spin–orbit coupling, which would split Pb 6p.", "The remaining notes are on the crystal's structure and ground state.", "In our tests on ten oxides and oxychlorides of divalent Cu, the gap in r²SCAN with a U missed measured ones by 0.4 eV on average, and was from 1.0 too narrow to 0.4 too wide.", "r²SCAN+U can choose the wrong magnetic order, or give one to a crystal that really has none.", "Where Cu is beyond divalent, the gap and the moments can be false: r²SCAN with a U gave both to LaCuO₃, whose films are paramagnetic metals (Wang et al., arXiv:2504.07369, 2025)."], "caution": "The crystal's structure or ground state is in some doubt; see the notes after the results.", "structure": {"cell": {"a": 5.414, "b": 8.211, "c": 13.664, "beta": 112.82}, "sites": [["Pb", "4e", 0.0104, 0.1689, 0.2221], ["Cu", "4e", 0.3196, 0.6428, 0.6128], ["P", "4e", 0.333, 0.1956, 0.0127], ["P", "4e", 0.4056, 0.0358, 0.6604], ["O", "4e", 0.1129, 0.1819, 0.9036], ["O", "4e", 0.1715, 0.0591, 0.6935], ["O", "4e", 0.2799, 0.0957, 0.0977], ["O", "4e", 0.328, 0.1159, 0.546], ["O", "4e", 0.3395, 0.621, 0.7634], ["O", "4e", 0.3826, 0.6635, 0.4814], ["O", "4e", 0.474, 0.6411, 0.1507]], "relaxed_in": "r²SCAN+U (U = 3 eV on Cu)", "starting_structure": "a calculated one from the Materials Project"}, "values": {"filled_shells": {"Pb 6s": {"electrons_per_atom": 1.9, "centre_eV": -4.72, "lower_mark_eV": -7.7, "upper_mark_eV": -0.4}, "Pb 6p": {"electrons_per_atom": 0.8, "centre_eV": -3.78, "lower_mark_eV": -6.7, "upper_mark_eV": -1.3}, "Cu 3d": {"electrons_per_atom": 9.2, "centre_eV": -3.24, "lower_mark_eV": -5.5, "upper_mark_eV": -1.4}, "P 3p": {"electrons_per_atom": 1.1, "centre_eV": -5.53, "lower_mark_eV": -8.9, "upper_mark_eV": -2.4}, "O 2p": {"electrons_per_atom": 5.0, "centre_eV": -3.17, "lower_mark_eV": -7.0, "upper_mark_eV": -0.8}}, "shares_within_0.3_eV_of_the_valence_band_top_percent": {"O 2p": 75, "Pb 6s": 14, "Cu 3d": 6, "Pb 6p": 1, "P 3p": 1, "the rest": 3}, "shares_within_0.3_eV_of_the_conduction_band_bottom_percent": {"Cu 3d": 71, "O 2p": 22, "P 3p": 1, "the rest": 6}, "shares_of_the_highest_filled_state_percent": {"O 2p": 75, "Pb 6s": 17, "Cu 3d": 4, "P 3p": 1, "the rest": 2}, "shares_of_the_lowest_empty_state_percent": {"Cu 3d": 71, "O 2p": 21, "P 3p": 1, "Pb 6p": 1, "the rest": 6}}, "ground_state": {"method": "r²SCAN+U", "program": "our DFT code", "energy_above_hull_meV_per_atom": 0, "magnetic_order": "antiferromagnetic", "kind_of_order_is_decided_in_this_method": false}, "notes_on_the_results": {"notes": ["The remaining notes are on the crystal's structure and ground state.", "The magnetic order is undecided, since the lowest states are too close to rank with confidence.", "The gap depends on the order: in r²SCAN+U and on the same k-points, another state, with a net moment of 0.5 μB per formula unit, has a gap that is 0.06 eV narrower.", "The electrons with a U may settle in several states, and this is the lowest that a search found in this cell."]}, "run_times": {"this_property": ["Our DFT code, r²SCAN+U single point with density of states (44 atoms, 45 k-points, 350-point k-mesh for the density of states, spin-polarised): 6.3 min on 16 vCPUs (AMD EPYC)."]}}